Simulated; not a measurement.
{"formula": "Ba3BiFe2O9", "space_group": "P-3m1", "property": "electric field gradients and quadrupole couplings", "method": {"name": "r²SCAN+U (U = 2.5 eV on Fe)", "program": "dft", "known_error": "In our tests on 74 crystals, none a known magnet or with a U, 83 quadrupole couplings lay typically 10% from the measured ones, but small ones can be far off, and in four salts with nearly degenerate d orbitals Fe's Mössbauer splittings were mostly 1.6 to 3 times too large."}, "notes": ["The gradients are for atoms at rest. Vzz is the tensor's principal value of largest size. A coupling is the size of eQVzz/h, for the isotope's tabulated quadrupole moment Q (Stone, IAEA, INDC(NDS)-0833, 2021, and for Bi arXiv:2503.19488). A site's number counts its element's sites in the structure's order. The gradients are calculated with harder PAW data than usual, which can change the gradients at elements other than Bi by about a tenth.", "Spin–orbit coupling is left out, which can move the gradients at and beside Bi. In our tests it moved some heavy elements' by next to nothing, and Bi's in Bi₂Se₃ by over half.", "The gradients are those of the magnetic state, whose order, uneven filling of the orbitals or slight distortion can give a site a gradient or an asymmetry that the structure's symmetry forbids. Where it makes a site's atoms differ, the largest is given. An NQR line leaves out the hyperfine field of that order, which would split it.", "The remaining notes are on the crystal's structure and ground state.", "r²SCAN+U can choose the wrong magnetic order, or give one to a crystal that really has none."], "caution": "Some of these results are doubtful; see the notes after them.", "values": {"sites": {"Ba1": {"Vzz_1e21_V_per_m2": 2.59, "asymmetry": 0.0, "isotope": "137Ba", "quadrupole_coupling_size_MHz": 14.8, "highest_NQR_line_MHz": 7.38}, "Ba2": {"Vzz_1e21_V_per_m2": -0.65, "asymmetry": 0.0, "isotope": "137Ba", "quadrupole_coupling_size_MHz": 3.71, "highest_NQR_line_MHz": 1.85}, "Bi": {"Vzz_1e21_V_per_m2": -0.96, "asymmetry": 0.0, "Vzz_axis": "along c", "isotope": "209Bi", "quadrupole_coupling_size_MHz": 9.83, "highest_NQR_line_MHz": 1.64}, "Fe": {"Vzz_1e21_V_per_m2": 0.05, "asymmetry": 0.0}, "O1": {"Vzz_1e21_V_per_m2": 12.0, "asymmetry": 0.01, "isotope": "17O", "quadrupole_coupling_size_MHz": 7.44, "highest_NQR_line_MHz": 2.23}, "O2": {"Vzz_1e21_V_per_m2": 13.0, "asymmetry": 0.01, "isotope": "17O", "quadrupole_coupling_size_MHz": 8.05, "highest_NQR_line_MHz": 2.42}}}, "structure": {"cell": {"a": 5.756, "c": 7.078}, "sites": [["Ba", "1a", 0, 0, 0], ["Ba", "2d", "1/3", "2/3", 0.3257], ["Bi", "1b", 0, 0, 0.5], ["Fe", "2d", "1/3", "2/3", 0.8442], ["O", "3e", 0.5, 0, 0], ["O", "6i", 0.1717, 0.8283, 0.6737]], "relaxed_in": "r²SCAN+U (U = 2.5 eV on Fe)", "starting_structure": "a calculated one from the Alexandria database"}, "ground_state": {"method": "r²SCAN+U", "program": "dft", "energy_above_hull_meV_per_atom": 28, "magnetic_order": "antiferromagnetic"}, "notes_on_the_results": {"notes": ["By Löwdin's projections, Bi's p orbital along the axis of Vzz holds 0.57 electrons, and the two across it 0.57 each on average. These counts move charge from anions to cations, so they compare only between sites with like neighbours, and to about 0.03 electron. In our tests an imbalance of under 0.2 electron followed the gradient poorly.", "At Ba1, Ba2, Fe, O1 and O2, a coarser mesh of k-points may change the gradient by up to a quarter, or by 0.04 × 10²¹ V/m² where it is small.", "The remaining notes are on the crystal's structure and ground state.", "The Fe ions lie on a symmetry axis and, by a rough count from the net moment, may have their d level partly filled, and no run started from a Jahn–Teller distortion that alternates from ion to ion. So r²SCAN+U could have missed a gap that needs such a distortion, or an order of the orbitals or charges.", "The electrons with a U may settle in several states, and this is the lowest that a search found in this cell.", "The ground state's Fermi level lies about 0.5 eV below a gap of about 0.6 eV, with 2 holes between them for every 30 atoms.", "The crystal comes out as a metal with its U, which suits insulators: a U favours moments, and an order of charges or orbitals that would open a gap can be missed."]}, "run_times": {"this_property": ["r²SCAN+U single point with electric field gradients, 2 runs (30 atoms, spin-polarised, 800 eV cutoff): 50 s (243 k-points) and 52 s (144 k-points) on 16 vCPUs (AMD EPYC).", "r²SCAN+U single point (30 atoms, 288 k-points, spin-polarised): 43 s on 16 vCPUs (AMD EPYC).", "Together these used 39 vCPU-minutes."]}}